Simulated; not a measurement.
{"subject": "Diffusion of one Ta adatom on Rh(110)", "series": ["Adatoms on Rh(110), in which the adatom changes", "Ta adatoms on metals' fcc (110) faces, in which the substrate's metal changes"], "substrate": "The cell has Rh₈₄ and one adatom, in 10.69 × 11.34 Å at 90°, and is 23.5 Å high. It was cut from the fcc crystal (a = 3.780 Å in PBEsol), with close-packed rows along x, and its lowest 36 atoms are held. The clean slab was relaxed in each semilocal method, also from one random shake, which found nothing lower by over 0.02 eV. No other reconstruction was tried, whatever the real face does.", "method": {"PBEsol": "Plane-wave PAW in the DFT code, with a cutoff of 420 eV (the middle of a smooth one), 3 × 3 k-points centred on Γ, Gaussian smearing of 0.15 eV extrapolated to zero, and a dipole correction. Sites and saddles were run without spin, unless a test of each found a lower magnetic state. Each site and saddle is converged to 0.03 eV/Å on DFT's own forces, and each saddle's DFT curvature along its path is negative or nearly zero, unless a doubt says otherwise. Forces had an SCF tolerance of 1e-6 eV an atom, which is looser than the default. Each energy had the default, and the program's search for lower electronic states. In a magnetic slab that search keeps the order of the slab's moments.", "r²SCAN+rVV10": "Converged in the same way at its own lattice constant (+0.2%), with a cutoff of 450 eV. Its points began at PBEsol's, and it had no search of its own for other sites or paths.", "RPBE": "Converged in the same way at its own lattice constant (+1.9%), with a cutoff of 420 eV. Its points began at PBEsol's, and it had no search of its own for other sites or paths.", "search": "The learned potential PET-MAD-S v1.6.0 and then PET-OMAD-S v1.0.0, corrected to this case's 35 PBEsol points, proposed the structures. From 7 unlike places it found 2 sites and traced 4 paths between sites, and 2 exchanges with one surface atom, of which DFT followed the lowest if it came within about 0.6 eV of the hops. Every energy here is DFT's, but which sites a saddle joins, and the stability of each point in other directions, rest on that corrected potential.", "left_out": "The energies have no zero-point or thermal part, and no spin–orbit coupling. The cell is neutral, and the surface has no defects but those named."}, "known_errors": ["Against 87 measured barriers on flat faces, mostly of metals, r²SCAN+rVV10's median error is 26% (0.08 eV), more often too high than too low, which misses our mark of 20%. Between cases that share an adatom or a substrate and differ by over 0.1 eV, it has the right order in 169 of 186 pairs, with a mean error of 47% of the mean difference. The measurements have errors too, and those of different laboratories sometimes differ severalfold. On the 67 that all three have, the median errors are 25% in r²SCAN+rVV10, 26% in PBEsol and 19% in RPBE.", "Against 26 measured adsorption energies of metal atoms, nearly all on metals, r²SCAN+rVV10's median error is 26% (0.53 eV; always guessing the measured median gives 15%), and it binds too strongly in 21. That misses our mark of 10%.", "A harder search from other starts, begun on another potential, was made for 24 random cases of this sort. It changed none of 31 barriers by over 0.03 eV, and 2 more had a value in only one of the searches. Rearranged structures are only met by chance, and it met one over 0.1 eV below the usual search's lowest in 1 of those cases. In one its lowest site was 1.6 eV (20%) higher.", "In 15 random cases on flat metals, two more layers with a finer k-mesh and more vacuum changed barriers by a mean of 0.01 eV (2% of their mean size) and at most 0.03 eV, and adsorption energies by a mean of 0.04 eV (1% or less of their mean size) and at most 0.14 eV. In 1 case the larger cell gave no barrier. In one more the two cells' lowest sites were unlike structures, 2.8 eV apart.", "In 11 random cases on flat metals, a wider cell changed barriers by a mean of 0.01 eV (3% of their mean size) and at most 0.07 eV, and adsorption energies by a mean of 0.04 eV (1% of their mean size) and at most 0.11 eV. In one more the two cells' lowest sites were unlike structures, 1.1 eV apart."], "meanings": "An adsorption energy is from the clean slab and the free atom, and is negative where the atom binds. A barrier for hopping is the highest saddle on the lowest route that was found from the adatom's lowest site to a copy of it, less that site's energy. A structure counts as rearranged, and not as a site, if an atom of the slab has left its place, or if the adatom lies over 2 Å below where it would touch the slab from above (by covalent radii). In an exchange the adatom takes a surface atom's place, and that atom becomes the adatom. Its barrier also counts from the lowest site.", "doubts": ["Some of these results are doubtful; see the notes after them."], "energies_eV": {"barrier for hopping, in the easiest direction": {"PBEsol": 0.358, "r²SCAN+rVV10": 0.292, "RPBE": 0.309}, "barrier for hopping, in any other direction": {"PBEsol": 2.183, "r²SCAN+rVV10": 2.175, "RPBE": 1.946}, "barrier for exchange with a surface atom": {"PBEsol": 0.39, "r²SCAN+rVV10": 0.273, "RPBE": 0.3}, "adsorption energy": {"PBEsol": -9.478, "r²SCAN+rVV10": -8.755, "RPBE": -7.916}, "adsorption energy in the rearranged structure": {"PBEsol": -10.209}}, "agreement_between_methods": ["The barrier for hopping spans 0.066 eV among these 3 methods, or 21% of their mean size.", "The adsorption energy spans 1.562 eV among these 3 methods, or 18% of their mean size.", "Of the easiest hop and exchange, the easiest hop is lower in PBEsol, while the two lie within 0.02 eV in r²SCAN+rVV10 and RPBE.", "They agree on the sign of each energy that more than one of them gives."], "rates_per_second": {"about": "At 25, 100, 250 and 400 °C, for crossing one copy of that saddle from the site that its barrier counts from, by transition-state theory with no tunnelling or recrossing. Every method takes PBEsol's prefactors, which treat the adatom alone, on a held slab, as a quantum harmonic oscillator. The prefactors haven't been checked against measurements, and an error of 0.1 eV in a barrier changes a rate 49-fold at 25 °C and 5.6-fold at 400 °C.", "hopping, in the easiest direction": {"prefactor": "1.6e12, 1.6e12, 1.6e12, 1.6e12 (from vibrations of 2.0, 2.9 and 4.8 THz at the site, and 4.0 and 4.5 THz across the saddle)", "PBEsol": "1.4e6, 2.3e7, 5.5e8, 3.3e9", "r²SCAN+rVV10": "1.8e7, 1.8e8, 2.4e9, 1.0e10", "RPBE": "9.3e6, 1.0e8, 1.6e9, 7.6e9", "fastest_over_slowest": "13, 7.8, 4.3, 3.1"}, "hopping, in any other direction": {"prefactor": "1.2e12, 1.2e12, 1.2e12, 1.2e12 (from vibrations of 2.0, 2.9 and 4.8 THz at the site, and 3.9 and 5.7 THz across the saddle)", "PBEsol": "1.6e-25, 4.1e-18, 1.2e-9, 5.7e-5", "r²SCAN+rVV10": "2.1e-25, 5.2e-18, 1.4e-9, 6.5e-5", "RPBE": "1.6e-21, 6.5e-15, 2.2e-7, 3.4e-3", "fastest_over_slowest": "1.0e4, 1.6e3, 1.9e2, 59"}, "exchange with a surface atom": {"prefactor": "1.6e12, 1.6e12, 1.6e12, 1.6e12 (assumed to be that for hopping in the easiest direction, so these rates may be tenfold off or more)", "PBEsol": "4.0e5, 8.4e6, 2.7e8, 1.9e9", "r²SCAN+rVV10": "3.8e7, 3.2e8, 3.7e9, 1.4e10", "RPBE": "1.3e7, 1.4e8, 2.0e9, 8.8e9", "fastest_over_slowest": "95, 38, 13, 7.5"}}, "routes_in_PBEsol": {"barrier for hopping, in the easiest direction": "The route runs along the close-packed rows. On the corrected potential the route has 2 moves, of 1.3 and 1.5 Å, and advances by (-2.7, 0.0) Å.", "barrier for hopping, in any other direction": "The route runs across the close-packed rows. On the corrected potential the route has 1 move, of 3.8 Å, and advances by (0.0, 3.8) Å.", "barrier for exchange with a surface atom": "On the corrected potential the Rh atom that is pushed out ends 4.5 Å from where the adatom was, across the close-packed rows."}, "sites_and_saddles_in_PBEsol": {"lowest site": {"place": "a hollow of the trough", "nearest_neighbours_A": "1 Rh at 2.44, 4 Rh at 2.52", "height_over_the_clean_slab's_outermost_atom_A": 1.17, "most_displaced_atom_of_the_slab": "Rh, by 0.12 Å", "adatom's_Bader_charge_e": 1.09, "adatom's_Hirshfeld_moment_muB": 0.0, "change_in_the_work_function_eV": -0.3, "atoms_around_the_adatom_A": "Ta 0.00 0.00 0.00; Rh 0.00 0.00 -2.44; Rh -1.36 -1.83 -1.06; Rh 1.36 -1.83 -1.06; Rh 1.36 1.84 -1.06; Rh -1.36 1.84 -1.06; Rh -2.69 0.00 -2.35; Rh 2.69 0.00 -2.35"}, "saddle of the hop in the easiest direction": {"energy_over_the_lowest_site_eV": 0.358, "place": "0.6 Å from a long bridge, in the trough", "nearest_neighbours_A": "1 Rh at 2.35, 1 Rh at 2.36, 1 Rh at 2.40, 1 Rh at 2.78", "height_over_the_clean_slab's_outermost_atom_A": 0.97, "most_displaced_atom_of_the_slab": "Rh, by 0.27 Å", "adatom's_Bader_charge_e": 1.1, "adatom's_Hirshfeld_moment_muB": 0.0, "change_in_the_work_function_eV": -0.26, "adatom's_rough_share_of_the_motion_along_the_path": 0.75, "atoms_around_the_adatom_A": "Ta 0.00 0.00 0.00; Rh 0.60 2.12 -0.83; Rh 0.60 -2.12 -0.84; Rh -0.85 0.00 -2.25; Rh 1.87 0.00 -2.05; Rh -2.09 1.85 -0.90; Rh -2.09 -1.86 -0.90; Rh 3.27 1.93 -0.93; Rh 3.27 -1.94 -0.93; Rh 0.56 1.90 -3.53; Rh 0.56 -1.90 -3.53; Rh -3.46 0.00 -2.13"}, "saddle of the hop in another direction": {"energy_over_the_lowest_site_eV": 2.183, "place": "a short bridge, on a row", "nearest_neighbours_A": "2 Rh at 2.22", "height_over_the_clean_slab's_outermost_atom_A": 1.76, "most_displaced_atom_of_the_slab": "Rh, by 0.14 Å", "adatom's_Bader_charge_e": 0.82, "adatom's_Hirshfeld_moment_muB": 0.0, "change_in_the_work_function_eV": -0.59, "adatom's_rough_share_of_the_motion_along_the_path": 0.96, "atoms_around_the_adatom_A": "Ta 0.00 0.00 0.00; Rh -1.45 0.00 -1.68; Rh 1.45 0.00 -1.68; Rh 0.00 -1.88 -2.94; Rh 0.00 1.88 -2.94; Rh -1.33 -3.78 -1.74; Rh 1.33 -3.78 -1.74; Rh 1.33 3.78 -1.74; Rh -1.33 3.78 -1.74; Rh -4.05 0.00 -1.75; Rh 4.05 0.00 -1.75"}, "saddle of the exchange": {"energy_over_the_lowest_site_eV": 0.39, "nearest_neighbours_A": "1 Rh at 2.32, 1 Rh at 2.43, 1 Rh at 2.45, 1 Rh at 2.46", "height_over_the_clean_slab's_outermost_atom_A": 0.79, "most_displaced_atom_of_the_slab": "Rh, by 0.85 Å", "adatom's_Bader_charge_e": 1.14, "adatom's_Hirshfeld_moment_muB": 0.0, "change_in_the_work_function_eV": -0.15, "adatom's_rough_share_of_the_motion_along_the_path": 0.22, "atoms_around_the_adatom_A": "Ta 0.00 0.00 0.00; Rh 0.02 -2.29 -0.33; Rh 0.02 2.33 -0.70; Rh -1.36 0.30 -2.01; Rh 1.39 0.30 -2.01; Rh -2.61 -1.60 -0.75; Rh 2.64 -1.60 -0.75; Rh -2.66 2.21 -0.76; Rh 2.70 2.21 -0.76; Rh 0.02 -1.60 -3.31; Rh 0.02 2.21 -3.37"}, "end of the exchange": {"nearest_neighbours_A": "1 Rh at 2.45, 1 Rh at 2.56, 2 Rh at 2.63, 3 Rh at 2.66, 1 Rh at 2.76", "height_over_the_clean_slab's_outermost_atom_A": 0.08, "most_displaced_atom_of_the_slab": "Rh, by 2.53 Å, with its neighbours 1 Ta at 2.45, 1 Rh at 2.56, 1 Rh at 2.62, 1 Rh at 2.64 Å", "place": "in the place of the atom that it pushed out", "adatom's_Bader_charge_e": 1.35, "adatom's_Hirshfeld_moment_muB": 0.0, "change_in_the_work_function_eV": -0.13, "atoms_around_the_adatom_A": "Ta 0.00 0.00 0.00; Rh 1.26 -1.72 1.22; Rh -1.31 -1.80 -1.27; Rh 0.02 0.08 -2.63; Rh 1.37 -1.81 -1.34; Rh 1.36 1.93 -1.22; Rh -2.66 0.07 -0.06; Rh -1.31 1.95 -1.25; Rh 2.76 0.04 -0.04; Rh 0.04 -3.68 -0.04; Rh -2.65 0.08 -2.64; Rh 2.71 0.08 -2.66; Rh 0.03 3.86 -0.07"}, "other site 1": {"energy_over_the_lowest_site_eV": 0.333, "place": "a long bridge, in the trough", "nearest_neighbours_A": "2 Rh at 2.34, 1 Rh at 2.45, 1 Rh at 2.50", "height_over_the_clean_slab's_outermost_atom_A": 0.89, "most_displaced_atom_of_the_slab": "Rh, by 0.36 Å", "adatom's_Bader_charge_e": 1.09, "adatom's_Hirshfeld_moment_muB": 0.0, "change_in_the_work_function_eV": -0.23, "atoms_around_the_adatom_A": "Ta 0.00 0.00 0.00; Rh -0.12 2.22 -0.73; Rh -0.12 -2.22 -0.73; Rh 1.27 0.00 -2.09; Rh -1.46 0.00 -2.03; Rh 2.56 1.90 -0.85; Rh 2.56 -1.90 -0.85; Rh -2.79 1.92 -0.85; Rh -2.79 -1.92 -0.85; Rh -0.11 1.90 -3.45; Rh -0.11 -1.90 -3.45"}}, "clean_surface": {"work_function_eV": {"PBEsol": 4.78, "r²SCAN+rVV10": 4.71, "RPBE": 4.5}, "top_layer's_d_band_centre_from_the_Fermi_level_eV": {"PBEsol": {"Rh": -1.75}}, "largest_Hirshfeld_moment_of_an_atom_muB": {"PBEsol": 0.0, "r²SCAN+rVV10": 0.97, "RPBE": 0.0}}, "free_atom": {"moment_muB": {"PBEsol": 3.0, "r²SCAN+rVV10": 3.0, "RPBE": 3.0}}, "notes_on_the_results": {"doubts": ["The search met a structure in which the atom has gone beneath the surface, or displaced or reacted with its atoms, and which is 0.73 eV lower in PBEsol. So any barriers are those of a metastable adatom. In PBEsol that structure is the exchange's end.", "The clean slab is magnetic in r²SCAN+rVV10 (up to 0.97 μB on an atom), but not in PBEsol and RPBE. That magnetism may be an error of the functional, which its values then carry."]}, "run_times": ["r²SCAN+rVV10 relaxation of a bulk metal in the DFT code (1 atoms): 9 s on 8 vCPUs (AMD EPYC).", "r²SCAN+rVV10 relaxation of a clean slab (84 atoms): 2,043 s on 16 vCPUs (AMD EPYC).", "PBEsol relaxation of a bulk metal in the DFT code (1 atoms): 8 s on 8 vCPUs (AMD EPYC).", "PBEsol relaxation of a clean slab, 2 runs (84 atoms): 88 to 456 s each on 16 vCPUs (AMD EPYC).", "search for sites and paths on the learned potential PET-MAD-S v1.6.0 (85 atoms): 264 s on 8 vCPUs (AMD EPYC).", "PBEsol single points that steer the search in the DFT code, 4 runs (85 atoms): 12 to 17 s each on one H100.", "search for sites and paths on the learned potential PET-OMAD-S v1.0.0, corrected to the DFT points so far, 9 runs (85 atoms): 165 to 378 s each on 8 vCPUs (AMD EPYC, Intel Xeon).", "PBEsol points that settle a minimum, and its search for lower states, in the DFT code, 3 runs (85 atoms): 33 to 35 s each on one H100.", "PBEsol points that settle a saddle, and its search for lower states, in the DFT code, 5 runs (85 atoms): 35 to 58 s each on one H100.", "PBEsol single point of a clean slab, with the search for lower states, in the DFT code (84 atoms): 378 s on 16 vCPUs (AMD EPYC).", "PBEsol states of a free atom in the DFT code (1 atoms): 16 s on 8 vCPUs (AMD EPYC).", "PBEsol single points for the adatom's vibrations in the DFT code, 4 runs (85 atoms): 24 to 30 s each on one H100.", "r²SCAN+rVV10 single point of a clean slab, with the search for lower states, in the DFT code (84 atoms): 506 s on 16 vCPUs (AMD EPYC).", "r²SCAN+rVV10 states of a free atom in the DFT code (1 atoms): 49 s on 8 vCPUs (AMD EPYC).", "r²SCAN+rVV10 points that settle a minimum, and its search for lower states, in the DFT code, 3 runs (85 atoms): 50 to 57 s each on one H100.", "r²SCAN+rVV10 points that settle a saddle, and its search for lower states, in the DFT code, 4 runs (85 atoms): 57 to 93 s each on one H100.", "r²SCAN+rVV10 single points that steer the search in the DFT code, 2 runs (85 atoms): 23 to 38 s each on one H100.", "RPBE relaxation of a bulk metal in the DFT code (1 atoms): 8 s on 8 vCPUs (AMD EPYC).", "RPBE relaxation of a clean slab, 2 runs (84 atoms): 84 to 387 s each on 16 vCPUs (AMD EPYC).", "RPBE single point of a clean slab, with the search for lower states, in the DFT code (84 atoms): 395 s on 16 vCPUs (AMD EPYC).", "RPBE states of a free atom in the DFT code (1 atoms): 17 s on 8 vCPUs (AMD EPYC).", "RPBE points that settle a minimum, and its search for lower states, in the DFT code (85 atoms): 36 s on one H100.", "RPBE points that settle a saddle, and its search for lower states, in the DFT code, 4 runs (85 atoms): 39 to 53 s each on one H100."]}